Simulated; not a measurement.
{"formula": "AgCuPdF6", "space_group": "P4_2nm", "property": "lattice thermal conductivity", "of": {"temperature_K": 300}, "method": {"name": "the phonons' Boltzmann equation with three-phonon, four-phonon and isotope scattering but none by electrons or spins, and wave-like tunnelling between branches, on forces from r²SCAN", "program": "The DFT code, phono3py 4.13 and FourPhonon 1.3, with our own scripts for the force constants", "known_error": "In our tests near 300 K, some in PBEsol, crystals that were too anharmonic for this method or had imaginary modes came out at 0.3 to 4 times the measured value."}, "notes": ["Ag and Cu are ordered here on sites with like surroundings, over which a real sample may mix them at random. The conductivity is the ordered model's. Scattering by disorder is left out, so the disordered alloy's may be several times lower, above all where it mixes unlike masses.", "An element's sites are numbered in the order in which the structure lists them.", "The supercells' electrons are smeared by 0.2 eV, which weakens any anomaly that comes from the Fermi surface.", "Wavevectors q are in the reciprocal axes of the conventional cell.", "The remaining notes are on the crystal's structure and ground state.", "r²SCAN can choose the wrong magnetic order, or give one to a crystal that really has none."], "caution": "Some of these results are doubtful; see the notes after them.", "structure": {"cell": {"a": 4.909, "c": 9.863}, "sites": [["Ag", "2a", 0, 0, 0], ["Cu", "2a", 0, 0, 0.3336], ["Pd", "2a", 0, 0, 0.6708], ["F", "4c", 0.1806, 0.1806, 0.4893], ["F", "4c", 0.1995, 0.1995, 0.1921], ["F", "4c", 0.2238, 0.2238, 0.8221]], "relaxed_in": "r²SCAN", "starting_structure": "a calculated one from the Alexandria database"}, "values": {"conductivity_W_per_m_K": null}, "ground_state": {"method": "r²SCAN", "program": "dft", "energy_above_hull_meV_per_atom": 48, "magnetic_order": "ferrimagnetic"}, "notes_on_the_results": {"notes": ["The conductivity isn't settled, since at 300 K the calculated widths of its phonons are on average 8.5% of their frequencies, and we trust this perturbation theory only up to 8%. The fitted force constants give no imaginary phonon.", "The solution itself came to 1.84 W/(m K), as a mean over directions. That and the figures below may be far off, and count as no values. In our tests, crystals that were too anharmonic mostly came out at 0.4 to 0.9 times their measured conductivities, but CuI at 4 times. The force constants were fitted to the forces in 78 randomly displaced supercells, without the long-range forces of Born charges, which need a gap.", "By direction, the solution came to 1.95 W/(m K) in the plane of a and b, and 1.62 along c.", "The forces are those of the ferrimagnetic state that was calculated, at 0 K. Heat that the spins carry is left out, and so is their scattering of phonons. That scattering would lower the lattice's part, above all where the spins are disordered. In r²SCAN the crystal has no gap, or one of under 0.1 eV. Heat that electrons carry, which is most of a good metal's, is left out, and so is their scattering of phonons. In our test, InAs, InSb and black phosphorus, whose calculated gaps are under 0.1 eV, came within 13% of their measured conductivities. Cu, TiC and θ-TaN came within 15% of the lattice's part in published calculations that have that scattering, but W was 4 times as high. Al was about 2 to 3.5 times as high as published even without it. TiN, HfN, TaC and NbC, which were checked for their high values, were 4 to 9 times as high as published lattice parts.", "The heat capacity is 2.81 MJ/(m³ K). In displacements as large as classical thermal motion's, the cubic forces are 26% of the harmonic ones. The strongest bonds set that figure, which says little of a loosely held atom. Over all the modes, most of which carry little heat, the phonons' widths are on average 8.5% of their frequencies. Four-phonon collisions make 10% of the scattering of those that carry the heat.", "Half of the heat is carried by phonons below 52 cm⁻¹, and nine tenths below 150, in a spectrum that reaches 450. Half is carried by free paths of over 4.9 nm, in modes that hold 2.1% of the heat capacity. Half is carried by phonons that are faster than 1.8 km/s, and half by those that live longer than 2.5 ps. These medians follow whichever modes still carry the heat, so more scattering can raise them.", "By frequency, in steps of 25 cm⁻¹ from zero, the shares of the heat are 12, 36, 22, 12, 6, 4, 2, 2 and 1%, with 5% above 225. By branch, counted from the lowest at each wavevector, the first 6 carry 22, 18, 16, 6, 4 and 6%, and the other 48 together 28%.", "These are the 8 modes with the largest shares of the heat on this mesh of 405 wavevectors, each with its number of equivalent wavevectors, its frequency, speed and lifetime, and their joint share: branch 3 at q = (1/9, 0, 0), ×4, 33 cm⁻¹, 4.2 km/s, 7.7 ps, 3.8%; branch 1 at q = (1/9, 0, 1/5), ×8, 20 cm⁻¹, 1.9 km/s, 22 ps, 3.7%; branch 3 at q = (0, 0, 1/5), ×2, 36 cm⁻¹, 5.2 km/s, 9.6 ps, 3.2%; branch 2 at q = (1/9, 0, 0), ×4, 26 cm⁻¹, 3.3 km/s, 7.7 ps, 2.4%; branch 2 at q = (2/9, 1/9, 0), ×8, 36 cm⁻¹, 3.6 km/s, 5.0 ps, 2.3%; branch 2 at q = (1/9, 0, 1/5), ×8, 27 cm⁻¹, 2.9 km/s, 5.9 ps, 2.3%; branch 2 at q = (1/9, 1/9, 1/5), ×8, 30 cm⁻¹, 2.6 km/s, 7.8 ps, 2.1%; branch 1 at q = (1/9, 1/9, 0), ×4, 16 cm⁻¹, 1.5 km/s, 36 ps, 2.0%. The modes nearest Γ also stand for the longer waves that the mesh misses, so their shares, and those of the lowest frequencies, depend on the mesh.", "It would be 7% higher without four-phonon scattering, the same with one isotope of each element, and the same by relaxation times, which treat every collision as resisting the flow. Tunnelling between modes gives 36% of it, or 0.67 W/(m K), which is left out of the shares of the heat above. Our own correction for the longest sound waves, which phono3py's mesh samples poorly, gives 7% of the conductivity. In grains of 100 nm, whose walls scatter every phonon, it is 1.71 W/(m K), or 93% as much. That includes 0.67 W/(m K) of tunnelling, which was calculated again with the walls' scattering added to the modes' widths. Of the heat in those grains, tunnelling aside, half is carried below 57 cm⁻¹ and nine tenths below 164, and the lowest three branches carry 52%. With tunnelling, the conductivity within such a grain is 1.82 W/(m K) along a, 1.82 along b and 1.50 along c. Tunnelling isn't calculated again for the mean values without four-phonon scattering and with one isotope of each element, but is held at 0.67 W/(m K).", "By the fitted force constants, the lowest optical mode at Γ is 44 cm⁻¹, moving the atoms mostly perpendicular to c, with 100% of its kinetic energy on F (39% on F3 and 33% on F2); and the lowest mode of the waves that double the cell, at Z, is 23 cm⁻¹, moving the atoms mostly perpendicular to c, with 34% of its kinetic energy on Ag, 28% on F (12% on F2), 24% on Pd and 13% on Cu. Under 40 cm⁻¹ the fit can be off by tens of cm⁻¹, and can hide a weak instability. A mode can be low because its atoms are heavy, so these shares needn't show which atom is held most loosely.", "At 300 K its phonons are strongly damped. Heat then also shifts their frequencies, which is left out, and can change the value by a third or more.", "A separate calculation of its harmonic spectrum, by frozen waves, found no imaginary mode at its own wavevectors.", "The remaining notes are on the crystal's structure and ground state.", "Without a U, the gap in r²SCAN of a compound with moments on an open d shell can be several times too narrow."]}, "run_times": {"this_property": ["Drawing of randomly displaced supercells: 2 s on 4 vCPUs (AMD EPYC).", "r²SCAN single point, 82 runs (spin-polarised): from 60 s (54 atoms, 30 k-points) to 6.9 min (90 atoms, 4×4×4 k-mesh) on 16 vCPUs, summing to 3.3 h.", "phono3py and FourPhonon, phonon Boltzmann transport with three-phonon scattering and randomly sampled four-phonon processes, after a fit of force constants to given forces (18 atoms, 405 three-phonon q-points): 3.1 min on 16 vCPUs (Intel Xeon).", "Together these used 53 vCPU-hours."]}}